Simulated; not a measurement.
{"formula": "La3Mg2Ag", "space_group": "Cmmm", "property": "electric field gradients and quadrupole couplings", "method": {"name": "r²SCAN", "program": "dft", "known_error": "In our tests on 74 crystals, 83 quadrupole couplings of various elements lay typically 10% from the measured ones, and within 25% four times in five, though small ones can be far off."}, "notes": ["The gradients are for atoms at rest. Vzz is the tensor's principal value of largest size. A coupling is the size of eQVzz/h, for the isotope's tabulated quadrupole moment Q (Stone, IAEA, INDC(NDS)-0833, 2021). A site's number counts its element's sites in the structure's order."], "caution": "Some of these results are doubtful; see the notes after them.", "structure": {"cell": {"a": 5.555, "b": 16.626, "c": 3.913}, "sites": [["La", "2a", 0, 0, 0], ["La", "4i", 0, 0.3442, 0], ["Mg", "4j", 0, 0.178, 0.5], ["Ag", "2c", 0.5, 0, 0.5]], "relaxed_in": "r²SCAN", "starting_structure": "a calculated one from the Alexandria database"}, "values": {"sites": {"La1": {"Vzz_1e21_V_per_m2": 3.45, "asymmetry": 0.35, "Vzz_axis": "along b", "isotope": "139La", "quadrupole_coupling_size_MHz": 17.2, "highest_NQR_line_MHz": 3.63}, "La2": {"Vzz_1e21_V_per_m2": 2.41, "asymmetry": 0.66, "Vzz_axis": "along a", "isotope": "139La", "quadrupole_coupling_size_MHz": 12.0, "highest_NQR_line_MHz": 2.46}, "Mg": {"Vzz_1e21_V_per_m2": -0.06, "asymmetry": 0.74, "isotope": "25Mg", "quadrupole_coupling_size_MHz": 0.266, "highest_NQR_line_MHz": 0.073}, "Ag": {"Vzz_1e21_V_per_m2": -4.67, "asymmetry": 0.09}}}, "ground_state": {"method": "r²SCAN", "program": "dft", "energy_above_hull_meV_per_atom": 16, "magnetic_order": "none"}, "notes_on_the_results": {"notes": ["At Mg and Ag, a coarser mesh of k-points may change the gradient by up to a quarter, or by 0.04 × 10²¹ V/m² where it is small.", "The remaining notes are on the crystal's structure and ground state.", "Another structure of this formula, one from Alexandria in space group P4/mmm, lies 5 meV per atom below the crystal."]}, "run_times": {"this_property": ["r²SCAN single point with electric field gradients, 2 runs (6 atoms): 9 s (1,080 k-points) and 14 s (2,100 k-points) on 16 vCPUs."]}}